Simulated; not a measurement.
{"formula": "KEuPd4", "space_group": "F-43m", "property": "Mössbauer parameters", "of": {"nucleus": "151Eu"}, "method": {"name": "r²SCAN", "program": "dft", "known_error": "In our tests its isomer shifts missed 26 measured ones by 1.3 mm/s on average, of a range of 14."}, "notes": ["The parameters are for atoms at rest. Velocities are for the γ ray of 21.54 keV.", "The isomer shift is against EuF₃, from the density at the nucleus by a straight line that is fitted to the measured shifts of 26 sites. It spreads the shifts of Eu(II) about half as widely again as they are measured. For Eu(III) it has held only in oxides and a fluoride. Beside Cl and Br, r²SCAN left that ion partly divalent, and its shift 4 mm/s too low.", "In a metal, Eu that is really trivalent or of intermediate valence can come out too nearly divalent, with a shift that is several mm/s too low.", "The remaining notes are on the crystal's structure and ground state.", "r²SCAN puts Eu's filled 4f levels too high, which narrows the gap of a compound of divalent Eu or closes it, and its volume can be 5% too small.", "r²SCAN can choose the wrong magnetic order in a metal."], "caution": "The crystal's structure or ground state is in some doubt; see the notes after the results.", "values": {"sites": {"Eu": {"isomer_shift_mm_per_s": -7.5, "quadrupole_coupling_mm_per_s": 0}}}, "structure": {"cell": {"a": 7.779}, "sites": [["K", "4a", 0, 0, 0], ["Eu", "4c", 0.25, 0.25, 0.25], ["Pd", "16e", 0.6248, 0.6248, 0.6248]], "relaxed_in": "r²SCAN", "starting_structure": "a calculated one from the Open Quantum Materials Database"}, "ground_state": {"method": "r²SCAN", "program": "dft", "energy_above_hull_meV_per_atom": 0, "magnetic_order": "ferromagnetic", "kind_of_order_is_decided_in_this_method": false}, "notes_on_the_results": {"notes": ["No hyperfine field is given, since in our tests at Eu and Gd its contact part was 3 to 8 times the whole measured field.", "The remaining notes are on the crystal's structure and ground state.", "The magnetic order is undecided, since the lowest states are too close to rank with confidence."]}, "run_times": {"this_property": ["r²SCAN single point with electric field gradients (6 atoms, 15×15×15 k-mesh, spin-polarised): 55 s on 16 vCPUs (Intel Xeon).", "r²SCAN single point with electric field gradients (6 atoms, 12×12×12 k-mesh, spin-polarised): 2.3 min on 4 vCPUs (Intel Xeon).", "Together these used 24 vCPU-minutes."]}}